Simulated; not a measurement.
{"formula": "YCuC", "space_group": "C2/m", "property": "electric field gradients and quadrupole couplings", "method": {"name": "r²SCAN", "program": "dft", "known_error": "In our tests on 74 crystals, 83 quadrupole couplings of various elements lay typically 10% from the measured ones, and within 25% four times in five, though small ones can be far off."}, "notes": ["The gradients are for atoms at rest. Vzz is the tensor's principal value of largest size. A coupling is the size of eQVzz/h, for the isotope's tabulated quadrupole moment Q (Stone, IAEA, INDC(NDS)-0833, 2021)."], "caution": "Some of these results are doubtful; see the notes after them.", "structure": {"cell": {"a": 8.03, "b": 3.683, "c": 6.396, "beta": 104.09}, "sites": [["Y", "4i", 0.1113, 0, 0.2974], ["Cu", "4i", 0.3591, 0, 0.06], ["C", "4i", 0.4188, 0, 0.4356]], "relaxed_in": "r²SCAN", "starting_structure": "a calculated one from the Alexandria database"}, "values": {"sites": {"Y": {"Vzz_1e21_V_per_m2": -4.97, "asymmetry": 0.49}, "Cu": {"Vzz_1e21_V_per_m2": 1.55, "asymmetry": 0.55, "Vzz_axis": "along b", "isotope": "63Cu", "quadrupole_coupling_size_MHz": 8.26, "highest_NQR_line_MHz": 4.34}, "C": {"Vzz_1e21_V_per_m2": -3.72, "asymmetry": 0.2}}}, "ground_state": {"method": "r²SCAN", "program": "dft", "energy_above_hull_meV_per_atom": 72, "magnetic_order": "none"}, "notes_on_the_results": {"notes": ["By Löwdin's projections, Cu's d orbitals hold 9.72 electrons, and dxy + dx²−y² − (dxz + dyz)/2 − dz² is −0.01, with z along the axis of Vzz. These counts move charge from anions to cations, so they compare only between sites with like neighbours, and to about 0.03 electron. A positive imbalance makes Vzz more positive, but uneven p orbitals, which aren't counted, often outweigh it.", "At Y and C, a coarser mesh of k-points may change the gradient by up to a quarter, or by 0.04 × 10²¹ V/m² where it is small."]}, "run_times": {"this_property": ["r²SCAN single point with electric field gradients, 2 runs (6 atoms): 9 s (1,920 k-points) and 20 s (4,608 k-points) on 16 vCPUs (AMD EPYC).", "r²SCAN single point (6 atoms, 960 k-points): 26 s on 4 vCPUs (AMD EPYC).", "Together these used 9.5 vCPU-minutes."]}}